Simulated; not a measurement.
{"formula": "Na4HgBr4", "space_group": "I4/m", "property": "refractive index and optical absorption", "method": {"name": "r²SCAN+rVV10 by independent particles, moved to HSE06's gap, without excitons, local fields, phonons or spin–orbit coupling", "program": "dft", "known_error": "In our tests on 54 crystals with direct gaps over 1.2 eV, it missed the refractive index measured below the gap by 3% on average, while Abbe numbers were about a quarter too high, and absorption near the edge was often only half the measured."}, "notes": ["If p, d or f levels of Hg form a band edge, spin–orbit coupling mixes them, which can shrink the spread between polarisations.", "The onsets rest on HSE06's gap, which is too narrow in such halides, and leave out excitons, which lower a real edge and so take back part of that error. In our tests on five, that gap lay from 1.5 eV under the measured edge of absorption to 0.3 above it.", "Coordinates of k are in the reciprocal axes of the conventional cell.", "The remaining notes are on the crystal's structure and ground state.", "The gap in r²SCAN+rVV10 is typically 20 to 30% too narrow, by our tests.", "With spin–orbit coupling a gap in r²SCAN+rVV10 is usually too narrow, so it needn't be nearer the real one than the gap without."], "caution": "Some of these results are doubtful; see the notes after them.", "values": {"refractive_index_at_long_wavelengths": 1.73, "electronic_permittivity": 3.0, "refractive_index_at_589_nm": 1.78, "refractive_index_at_589_nm_by_polarisation": {"across c": 1.79, "along c": 1.75}, "birefringence_at_long_wavelengths": 0.034, "birefringence_at_589_nm": 0.042, "abbe_number": 24, "onset_of_direct_absorption_at_1_per_μm_eV": 5.03, "onset_above_band_gap_eV": 0.09, "onset_of_direct_absorption_at_10_per_μm_eV": 5.16, "direct_absorption_at_589_nm_per_μm": 0, "efficiency_of_an_ideal_solar_cell_0.5_μm_thick_by_direct_absorption_percent": 0.0}, "structure": {"cell": {"a": 9.654, "c": 5.798}, "sites": [["Na", "8h", 0.1228, 0.3343, 0], ["Hg", "2a", 0, 0, 0], ["Br", "8h", 0.1781, 0.6252, 0]], "relaxed_in": "r²SCAN+rVV10", "starting_structure": "a calculated one from the Alexandria database"}, "ground_state": {"method": "r²SCAN+rVV10", "program": "dft", "energy_above_hull_meV_per_atom": 109, "magnetic_order": "none"}, "notes_on_the_results": {"notes": ["Every transition is moved up by 0.42 eV, which makes the least direct gap 5.03 eV, as in HSE06. The band gap in HSE06 is 4.94 eV, and without phonons nothing is absorbed between the two.", "The transition across r²SCAN+rVV10's least direct gap, at the zone-boundary point k = (0.5, 0.5, 0), is allowed: its Kane energy 2|p|²/m is 3.24 eV, as a mean over polarisations (4.9 across c and 0.00 along c).", "Some polarisation reaches 1 per μm at 5.03 eV, and at 5.38 eV all of them do, a spread of 0.35 eV. By axis, it is first reached at 5.03 eV across c and 5.38 eV along c.", "Up to 12 eV, the mean ε₂, smoothed by 0.1 eV, has peaks of 5.3 at 5.9 eV and 4.0 at 9.9 eV.", "Spin–orbit coupling, which is left out, narrows the least direct gap by 0.15 eV, and may move the onsets by as much."]}, "run_times": {"this_property": ["HSE06 single point with band energies (9 atoms, 24 k-points, bands at 1 k-point): 14 s on 16 vCPUs (Intel Xeon).", "r²SCAN+rVV10 single point with independent-particle optics (9 atoms, 81 k-points, 90 bands, k·p interpolation between the k-points): 45 s on 4 vCPUs (Intel Xeon).", "r²SCAN+rVV10 single point with independent-particle optics (9 atoms, 81 k-points, 1 k-point for the optics, 27 empty bands): 34 s on 4 vCPUs (Intel Xeon).", "Together these used 9.0 vCPU-minutes."]}}